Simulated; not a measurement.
{"formula": "CeCuSb2", "space_group": "P4/nmm", "property": "surface energy and work function", "of": {"face": "(1 0 1)", "termination": "Sb, with CuSb at 0.60 Å beneath it as cut"}, "method": {"name": "r²SCAN on a slab", "program": "dft", "known_error": "In our r²SCAN tests on four faces of Fe and Ni, work functions were 0.25 to 1.0 eV too low, and Fe's mean surface energy matched measurement; other magnets' are untested."}, "notes": ["The slab was started in the crystal's magnetic order, and no other was tried at the face.", "Its f electrons can settle in other orbitals than the crystal's, which isn't checked directly. In our tests that moved a metal's surface energy by about 0.1 J/m², and made an oxide's far too high.", "The surface stress is rough: in our test on one face of a metal, it went from 0.8 to 1.9 N/m with the mesh and the thickness.", "The moments are sizes, for each element's outermost atoms, however deep those lie. Each is within a sphere whose radius is about 0.4 of its atom's shortest bond, so a change in that bond at the face changes the value by that alone.", "The cut breaks 12.4 Ce–Sb (3.25 to 3.36 Å), 4.1 Ce–Cu (3.36 Å), 4.1 Cu–Cu (3.08 to 3.09 Å), 4.1 Cu–Sb (2.66 Å) and 4.1 Sb–Sb (3.08 Å) bonds per nm², for the two new faces together.", "The slab is bare and stoichiometric. A learned potential (PET-OMat) chose its cut and starting positions, from which r²SCAN relaxed it. A reconstruction may have been missed, and no other thickness was tried.", "The values leave out spin–orbit coupling.", "The remaining notes are on the crystal's structure and ground state.", "r²SCAN leaves the 4f electron of trivalent Ce at the Fermi level, which can make an insulator a metal. A partly filled 4f shell has several states in r²SCAN, and a calculation can end in one that is up to 0.1 eV per atom above the lowest.", "r²SCAN can give a metal moments that are too large, or that the real one lacks, and can choose the wrong order."], "caution": "Some of these results are doubtful; see the notes after them.", "values": {"surface_energy_J_per_m2": 0.76, "work_function_eV": 4.34, "tensile_surface_stress_averaged_over_directions_N_per_m": 0.8, "outer_atoms_move_out_from_slab_middle_A": {"Sb": -0.03}, "moment_within_spheres_of_topmost_atoms_μB": {"Ce": 1.04}, "their_moment_within_spheres_in_the_crystal_μB": {"Ce": 0.95}}, "structure": {"origin_choice": 2, "cell": {"a": 4.358, "c": 10.228}, "sites": [["Ce", "2c", 0.25, 0.25, 0.2495], ["Cu", "2a", 0.75, 0.25, 0], ["Sb", "2b", 0.75, 0.25, 0.5], ["Sb", "2c", 0.25, 0.25, 0.8511]], "relaxed_in": "r²SCAN", "starting_structure": "a calculated one from the Materials Project", "slab": {"atoms": 48, "thickness_A": 12.0, "surface_cell": {"a": 8.71, "b": 11.12, "gamma": 90.0}}}, "ground_state": {"method": "r²SCAN", "program": "dft", "energy_above_hull_meV_per_atom": 0, "magnetic_order": "antiferromagnetic", "kind_of_order_is_decided_in_this_method": false}, "notes_on_the_results": {"notes": ["Those differ slightly, which adds to the error of any difference between the runs, and can by itself fail a check.", "The remaining notes are on the crystal's structure and ground state.", "The magnetic order is undecided, since the lowest states are too close to rank with confidence.", "An earlier run with moments ended about 31 meV per atom below the ground state that is given, in a state of the electrons that the final runs didn't find again. So the crystal's energy is probably too high by about that, and the differences between its magnetic orders are in doubt."]}, "run_times": {"this_property": ["The learned potential PET-OMat, first guess at the structure, which DFT may not use (16 atoms): 9 s on 4 vCPUs (AMD EPYC).", "The learned potential PET-OMat, screening and relaxations of candidate slabs, 3 runs (at most 96 atoms): from 31 s (1 face) to 2.3 min (12 faces) on 16 vCPUs (Intel Xeon), summing to 3.8 min.", "r²SCAN relaxation in a fixed cell (48 atoms, 20 k-points, spin-polarised, cell with vacuum, 7 steps): 13 min on 16 vCPUs (Intel Xeon).", "r²SCAN single point, 2 runs (spin-polarised): 6.1 min (48 atoms, 35 k-points, cell with vacuum) and 6.2 min (16 atoms, 595 k-points) on 16 vCPUs.", "r²SCAN relaxation in a fixed cell, with its SCF unconverged, 2 runs (32 atoms, 45 k-points, spin-polarised, cell with vacuum): 43 min and 71 min (3 steps) on 16 vCPUs (Intel Xeon).", "r²SCAN relaxation in a fixed cell, 2 runs (32 atoms, 45 k-points, spin-polarised, cell with vacuum): 3.1 h (8 steps) and 4.7 h (12 steps) on 32 vCPUs (Intel Xeon).", "r²SCAN relaxation in a fixed cell (32 atoms, 36 k-points, spin-polarised, cell with vacuum, 6 steps): 76 min on 16 vCPUs (Intel Xeon).", "r²SCAN single point, with its SCF unconverged, 3 runs (32 atoms, spin-polarised, cell with vacuum): from 39 min (78 k-points) to 85 min (91 k-points) on 16 vCPUs (Intel Xeon), summing to 3.0 h.", "r²SCAN single point, 3 runs (32 atoms, spin-polarised, cell with vacuum): from 76 min (78 k-points) to 3.4 h (91 k-points) on 32 vCPUs (Intel Xeon), summing to 6.8 h.", "r²SCAN single point, 2 runs (16 atoms, spin-polarised): 9.0 min (637 k-points) and 11 min (624 k-points) on 16 vCPUs (Intel Xeon).", "Together these used 580 vCPU-hours.", "These runs were for 4 cuts of its faces together."]}}